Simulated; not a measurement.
{"formula": "Ba2TbNbO6", "space_group": "I4/m", "property": "the electronic and static permittivities, Born charges and optical vibrations at Γ", "method": {"name": "the dielectric response, starting from the crystal as relaxed in HSE06+D3", "program": "our DFT code", "run_in": "HSE06+D3", "as_run": ["Our DFT code calculated the response to a field and the vibrations at Γ by perturbation theory in HSE06+D3, for the relaxed crystal. The force constants come from a coarser k-mesh than usual, and are corrected by the change that r²SCAN shows between the two."], "by_quantity": ["birefringence: HSE06+D3, of the electrons alone, at long wavelengths; in size", "refractive index: HSE06+D3, of the electrons alone, at long wavelengths"], "in_general": "Perturbation theory gives the electronic permittivity and, except in most magnets, the Born charges. Where it can't take the ground state's functional, another stands in. Harmonic vibrations give the ions' part. Against measurements, r²SCAN's electronic permittivity was typically 5% off (HSE06's 2%), at worst 31% high or 66% low, and the top frequency 3%. Across 120 crystals, r²SCAN's static permittivity was typically 4% off below 20, and 21% above. Our DFT code gives the electrons' response and force constants. A repeat uses VASP. Our own scripts take slopes where runs give only forces or Berry phases, impose symmetry and sum rules, find the modes, and apply Gonze and Lee's formulas.", "caveats": ["Our PAW files hold the 4f electrons of Tb in the core, as those of a trivalent ion, so its 4f moments and levels are left out unless a method treats that shell by name."]}, "notes": ["Our DFT code calculated the response to a field and the vibrations at Γ by perturbation theory in HSE06+D3, for the relaxed crystal. The force constants come from a coarser k-mesh than usual, and are corrected by the change that r²SCAN shows between the two."], "structure": {"cell": {"a": 5.904, "c": 8.436}, "sites": [["Ba", "4d", 0, 0.5, 0.25], ["Tb", "2a", 0, 0, 0], ["Nb", "2b", 0, 0, 0.5], ["O", "4e", 0, 0, 0.2652], ["O", "8h", 0.2305, 0.3009, 0]], "relaxed_in": "HSE06+D3", "starting_structure": "a measured one from the Crystallography Open Database"}, "values": {"electronic_permittivity": 4.25, "static_permittivity": 37.4, "refractive_index": 2.061, "birefringence": 0.016, "lowest_optical_vibration_at_Γ_in_cm⁻¹": 25, "highest_vibration_at_Γ_without_the_longitudinal_shift_in_cm⁻¹": 833, "highest_vibration_at_Γ_with_the_longitudinal_shift_in_cm⁻¹": 833}, "notes_on_the_results": {"notes": ["Electronic permittivity ε∞, with the ions held: 4.22 in the plane of a and b and 4.29 along c, with a mean of 4.25. Well below the gap and above the vibrations, the mean gives a refractive index of 2.061, and the birefringence is 0.016, with the higher index for a field along c.", "Born charges in e, as means over directions: Ba +2.73, Tb +4.77, Nb +6.82, O1 −2.83 (principal values −4.66, −1.92 and −1.92), O2 −2.84 (principal values −4.61, −2.00 and −1.93).", "Static permittivity, with the ions free and the cell held: 39.0 in the plane of a and b and 34.2 along c, with a mean of 37.4. Of the 33.2 that the ions add to the mean, 9.96 comes from the vibration at 109 cm⁻¹ (kinetic energy 52% Ba, 29% O and 11% Tb), 8.66 from that at 167 cm⁻¹ (49% O and 47% Tb) and 5.81 from that at 178 cm⁻¹ (53% O and 46% Tb). The polar vibrations' mean frequency, weighted by what each adds and taken over inverse squares, is 146 cm⁻¹.", "Optical vibrations at Γ, without the longitudinal shift, run from 25 to 833 cm⁻¹, and number 27. The lowest one's kinetic energy is 95% O, and the highest one's 100% O. With the field that a long polar wave brings, the polar vibrations reach 720 cm⁻¹ at most, so the highest frequency is still the 833 of one that isn't polar."]}, "run_times": {"this_calculation": ["Our DFT code, HSE06+D3 DFPT Γ-point phonons with their ground state (10 atoms, 3×3×3 k-mesh): 3.7 min on 16 vCPUs (Intel Xeon).", "Our DFT code, r²SCAN DFPT Γ-point phonons with their ground state (10 atoms, 3×3×3 k-mesh): 65 s on 4 vCPUs (AMD EPYC).", "Our DFT code, r²SCAN DFPT Γ-point phonons with their ground state (10 atoms, 4×4×4 k-mesh): 1.7 min on 16 vCPUs (Intel Xeon).", "Our DFT code, HSE06 single point (10 atoms, 16 k-points): 8 s on 16 vCPUs (AMD EPYC).", "Our DFT code, HSE06 DFPT permittivity and Born charges with their ground state, 2 runs (10 atoms): 83 s (16 k-points) and 7.0 min (4×4×4 k-mesh, 4×4×4 k-mesh for the field's response in a reduced basis, 2×2×2 k-mesh for the exact exchange in that response) on 16 vCPUs (AMD EPYC).", "Together these used 3.8 vCPU-hours."]}}